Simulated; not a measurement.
{"formula": "TiRuSi", "space_group": "Ima2", "property": "plasma frequency and Fermi velocity", "method": {"name": "r²SCAN", "program": "The DFT code and BoltzTraP2 26.3.1", "known_error": "In our tests on 28 metals, its plasma frequencies missed the measured ones by 13% in the median and were mostly too high, most of all in the magnets Fe and FeSn, at 1.7 and 2.6 times the measured."}, "notes": ["BoltzTraP2 interpolated the bands from 140 irreducible k-points. The sums over the Fermi surface are at 300 K, without spin–orbit coupling. The plasma frequency is Drude's, unscreened. All electrons are taken to have one mean free path λ, which isn't calculated. Correlations that make electrons heavier are left out."], "caution": "The crystal's structure or ground state is in some doubt; see the notes after the results.", "values": {"plasma_frequency_eV": 1.92, "rms_fermi_velocity_1e5_m_per_s": 2.54, "resistivity_times_mean_free_path_1e-16_ohm_m2": 36.5, "lowest_plasma_frequency_eV": 1.32, "highest_plasma_frequency_eV": 2.71, "resistivity_times_mean_free_path_along_best_axis_1e-16_ohm_m2": 20.4, "resistivity_times_mean_free_path_along_worst_axis_1e-16_ohm_m2": 70.2}, "structure": {"cell": {"a": 7.056, "b": 11.141, "c": 6.458}, "sites": [["Ti", "4b", 0.25, 0.004, 0], ["Ti", "4b", 0.25, 0.2238, 0.3526], ["Ti", "4b", 0.25, 0.6954, 0.8797], ["Ru", "4a", 0, 0, 0.3294], ["Ru", "8c", 0.035, 0.6263, 0.2071], ["Si", "4b", 0.25, 0.031, 0.5902], ["Si", "8c", 0.0072, 0.6675, 0.5786]], "relaxed_in": "r²SCAN", "starting_structure": "a measured one from the Crystallography Open Database"}, "ground_state": {"method": "r²SCAN", "program": "dft", "energy_above_hull_meV_per_atom": 0, "magnetic_order": "none"}, "notes_on_the_results": {"notes": ["The plasma frequency is 2.71 eV along a, 1.41 along b and 1.32 along c, with a root mean square of 1.92.", "The resistivity times λ is 20.4 × 10⁻¹⁶ Ω m² along a, 53.1 along c and 70.2 along b, with a harmonic mean of 36.5.", "The remaining notes are on the crystal's structure and ground state.", "Learned potentials relaxed some other structures of this formula and put them higher, and DFT didn't calculate them, so one may still be lower."]}, "run_times": {"this_property": ["r²SCAN single point with band energies, 3 runs (18 atoms, 180 k-points): from 17 s (bands at 58 k-points) to 64 s (bands at 320 k-points) on 16 vCPUs (AMD EPYC), summing to 1.9 min.", "BoltzTraP2, band interpolation and Boltzmann transport, 2 runs (18 atoms, 7 bands): 4 s (58 irreducible k-points) and 4 s (140 irreducible k-points) on 4 vCPUs (AMD EPYC).", "Together these used 30 vCPU-minutes."]}}